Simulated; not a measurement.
{"formula": "CaCd2NpO6", "space_group": "R3", "property": "effective masses", "method": {"name": "r²SCAN without spin–orbit coupling or phonons, as the bare bands' conductivity masses, averaged over each edge's carriers at 300 K", "program": "The DFT code and BoltzTraP2 26.3.1"}, "notes": ["A carrier's mass is the harmonic mean over directions.", "The distance to the next band is the least at one k-point, among the states within 0.1 eV of the edge.", "A density-of-states mass is that of one band with both spins which would hold as many carriers.", "The moments are held in their order, which a real crystal may have lost at 300 K. Another order, even of nearly the same energy, can halve or double a heavy mass.", "Values are capped at 50 mₑ. A heavier mass is only rough, and the interpolation's noise can make it far too light.", "In reality an actinide's 5f bands are much changed by spin–orbit coupling and by correlation, which are left out, so the figures for any edge that is made of them are only a rough guide.", "Coordinates of k are in the reciprocal axes of the conventional cell.", "The remaining notes are on the crystal's structure and ground state.", "A partly filled 5f shell has several states in r²SCAN, and a calculation can end in one that is up to 0.1 eV per atom above the lowest, with another gap and another ranking of the magnetic orders.", "The ground state's moments on neptunium are the spins alone, without the orbital moments that spin–orbit coupling brings. The real moments on neptunium, and their order, may be quite different, or they may vanish.", "r²SCAN puts the filled 5f levels of neptunium too high and the empty ones too low, so the real gap may be much wider than r²SCAN's, as it was by 1.5 to 2 eV in our tests of three dioxides.", "With spin–orbit coupling a gap in r²SCAN is usually too narrow, so it needn't be nearer the real one than the gap without.", "r²SCAN can choose the wrong magnetic order, or give one to a crystal that really has none."], "caution": "Some of these results are doubtful; see the notes after them.", "structure": {"cell": {"a": 5.694, "c": 15.098}, "sites": [["Ca", "3a", 0, 0, 0], ["Cd", "3a", 0, 0, 0.2144], ["Cd", "3a", 0, 0, 0.7215], ["Np", "3a", 0, 0, 0.5072], ["O", "9b", 0.0138, 0.7234, 0.5931], ["O", "9b", 0.0398, 0.3391, 0.1017]], "relaxed_in": "r²SCAN", "starting_structure": "a calculated one from the Alexandria database"}, "values": {"electron_mass_mₑ": 7.4, "electron_masses_by_direction_mₑ": {"in the ab plane": 5.3, "along c": 42}, "electron_density_of_states_mass_mₑ": 5.6, "effective_density_of_conduction_states_at_300_K_per_cm3": 3.3e+20, "conduction_bottom_at": "near k = (0, 0, 0.99)", "distance_to_the_next_conduction_band_of_its_spin_eV": 0.08, "distance_to_the_conduction_bottom_of_the_other_spin_eV": 0.11, "hole_mass_mₑ": "over 50", "hole_masses_by_direction_mₑ": {"in the ab plane": "over 50", "along c": "over 50"}, "hole_density_of_states_mass_mₑ": 37, "effective_density_of_valence_states_at_300_K_per_cm3": 5.7e+21, "valence_top_at": "near k = (0.36, 0.33, 0.11)", "distance_to_the_next_valence_band_of_its_spin_eV": 0.53, "distance_to_the_valence_top_of_the_other_spin_eV": 0.5}, "ground_state": {"method": "r²SCAN", "program": "dft", "energy_above_hull_meV_per_atom": 31, "magnetic_order": "ferromagnetic", "kind_of_order_is_decided_in_this_method": false}, "notes_on_the_results": {"notes": ["Holes, whose edge lies at a point near k = (0.36, 0.33, 0.11): 770 mₑ in the ab plane and 37000 along c, with a harmonic mean of 1100. Their density-of-states mass, that of one band with both spins which would hold as many carriers as all their valleys do, is 37.2 mₑ. At the edge's own wavevector, the next band of its spin lies 0.69 eV lower. Among the states within 0.1 eV of the edge, that vertical distance falls to about 0.53 eV. The other spin's edge lies about 0.50 eV lower.", "HSE06 puts the conduction bottom near k = (0, 0, 0.89), so the electrons' masses may differ from these.", "HSE06 puts the valence top at zone-boundary point k = (0.5, 0, 0.5), so the holes' masses may differ from these.", "The gap of these bands, 2.13 eV, is well under HSE06's, 3.81, so their edges may be other states than the real ones, or have other shapes.", "The remaining notes are on the crystal's structure and ground state.", "The magnetic order is undecided, since the lowest states are too close to rank with confidence."], "on_the_method": {"known_error": "We have no test on magnets or on bands as narrow as its electrons' and holes', whose masses depend strongly on the functional, and whose real carriers often hop as small polarons."}}, "run_times": {"this_property": ["r²SCAN single point with band energies, 5 runs (10 atoms, 392 k-points, spin-polarised): from 24 s (bands at 74 k-points) to 71 s (bands at 320 k-points) on 16 vCPUs, summing to 3.6 min.", "BoltzTraP2, band interpolation and Boltzmann transport (10 atoms, 8 bands, 153 irreducible k-points): 6 s on 4 vCPUs (AMD EPYC).", "Together these used 58 vCPU-minutes."]}}